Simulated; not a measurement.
{"formula": "TlGaSe2", "space_group": "C2/c", "property": "relaxed structure and ground state", "method": {"name": "PBE", "program": "VASP 6.6.1", "in_general": "The crystal is relaxed with density functional theory in VASP, a plane-wave PAW code, using PBE, a GGA functional, with spin. DFT starts from a learned potential's guess (PET-MAD or PET-OMat) where that lies near the starting structure, and from the starting structure too where the guess goes far. A few collinear magnetic orders are tried wherever a moment survives, and the relaxation keeps the starting symmetry unless such an order lowers it. All this is at 0 K, for perfectly ordered crystals, without zero-point energy, spin–orbit coupling, a Hubbard U or long-range dispersion forces. VASP gives the energies, forces and stresses, and our own optimiser moves the atoms and the cell, with the stress corrected for the finite cutoff.", "caveats": ["Spin–orbit coupling, which is left out, may narrow this gap. In our tests on 202 insulators with thallium, pooled over methods from PBE and r²SCAN to hybrids and G₀W₀, it took 0.15 eV off the gap in the median, and up to 1.0."]}, "structure": {"cell": {"a": 11.04, "b": 11.006, "c": 16.046, "beta": 99.46}, "sites": [["Tl", "8f", 0.0643, 0.2189, 0.3965], ["Tl", "8f", 0.2428, 0.4143, 0.1169], ["Ga", "8f", 0.1009, 0.1882, 0.6649], ["Ga", "8f", 0.1446, 0.4364, 0.8362], ["Se", "4e", 0, 0.4296, 0.25], ["Se", "4e", 0, 0.9526, 0.25], ["Se", "8f", 0.0533, 0.3026, 0.9309], ["Se", "8f", 0.215, 0.072, 0.5718], ["Se", "8f", 0.241, 0.1882, 0.2496]], "relaxed_in": "PBE", "starting_structure": "a measured one from the Crystallography Open Database", "before_relaxation": {"space_group": "C2/c", "cell": {"a": 10.779, "b": 10.776, "c": 15.663, "beta": 99.99}, "sites": [["Tl", "8f", 0.0353, 0.1891, 0.386], ["Tl", "8f", 0.2156, 0.4377, 0.1136], ["Ga", "8f", 0.1, 0.191, 0.662], ["Ga", "8f", 0.145, 0.438, 0.839], ["Se", "4e", 0, 0.426, 0.25], ["Se", "4e", 0, 0.946, 0.25], ["Se", "8f", 0.048, 0.312, 0.938], ["Se", "8f", 0.207, 0.062, 0.571], ["Se", "8f", 0.238, 0.19, 0.248]]}}, "values": {"volume_Å3_per_atom": 30.05, "density_g_per_cm3": 5.97, "formation_energy_eV_per_atom": -0.582, "band_gap_eV": 1.37, "least_direct_gap_eV": 1.37, "magnetic_order": "none"}, "measured": ["The calculation began from the structure of COD 4000782 (Johnsen et al., Chemistry of Materials, 2011, doi:10.1021/cm200946y)."], "notes_on_the_results": {"notes": ["Relaxed TlGaSe₂: space group C2/c, 32 atoms in the primitive cell, 30.05 Å³ per atom, 5.97 g/cm³", "Neighbours: Tl1 has 7 Se at 3.30 to 3.79 Å [1 more Se at 4.53 Å]. Tl2 has 7 Se at 3.28 to 3.70 Å. Ga1 and Ga2 have 4 Se at 2.43 to 2.46 Å [GaSe₄ tetrahedron, angles 104 to 115°]. Se1 and Se2 have 2 Ga at 2.43 to 2.45 Å (102 to 105° apart) and 4 Tl (2 at 3.29 to 3.30 and 2 at 3.70 to 3.75 Å). Se3 and Se4 have 2 Ga at 2.45 to 2.46 Å (104 to 107° apart) and 3 Tl at 3.33 to 3.59 Å. Se5 has 2 Ga at 2.44 and 2.45 Å (104° apart) and 4 Tl at 3.28 to 3.79 Å. The shortest Ga–Ga distance is 3.80 Å, Tl–Ga 3.81 Å and Tl–Tl 3.99 Å.", "DFT ends in this structure both from the starting structure and from a learned potential's guess.", "Formation energy: −0.582 eV per atom, from hcp Tl (space group P6_3/mmc), α-Ga (space group Cmce) and trigonal Se (space group P3_121).", "Magnetism: no moments survive from a start with parallel spins.", "Band gap (PBE): 1.37 eV, direct, at Γ. Spin–orbit coupling, which is left out, may narrow this gap. In our tests on 202 insulators with thallium, pooled over methods from PBE and r²SCAN to hybrids and G₀W₀, it took 0.15 eV off the gap in the median, and up to 1.0."]}, "run_times": {"this_calculation": ["The learned potential PET-MAD, first guess at the structure, which DFT may not use (32 atoms): 17 s on 4 vCPUs (Intel Xeon).", "VASP, PBE single point, 2 runs (32 atoms, 9 k-points, spin-polarised, light settings): 1.9 to 2.4 min each on 32 vCPUs.", "The learned potential PET-OMat, finite-difference Hessian to precondition DFT's relaxation, 3 runs (32 atoms): 11 to 16 s each on 4 vCPUs, summing to 40 s.", "VASP, PBE relaxation, 3 runs (32 atoms): from 12 min (9 k-points, 10 steps) to 14 min (24 k-points, 3 steps) on 32 vCPUs, summing to 39 min.", "VASP, PBE single point with band energies (32 atoms, 12 k-points, bands at 46 k-points): 16 min on 32 vCPUs (AMD EPYC).", "Together these used 31 vCPU-hours."]}}